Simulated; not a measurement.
{"formula": "Y5Sb4", "space_group": "P6_3/mcm", "property": "magnetic ground state among collinear orders", "method": {"name": "r²SCAN+rVV10", "program": "dft", "known_error": "On metals with no moment on V to Ni or in an f shell in our tests, it told rightly whether a magnet has a net moment or is an antiferromagnet in 4 of 7, gave moments to 7 of 18 that have no magnetic order, and made weak magnets' moments several times too large. Its competing phases and elements may have used any of our builds. Put on one zero, their energies agreed within 0.13 meV per atom in nine of ten, but about one magnetic run in fifty ended in another state."}, "notes": ["The moments are spins alone, and a site's is that within a sphere whose radius is about 0.4 of its atom's shortest bond.", "A label such as Y1 counts that element's sites, in the structure's order.", "The values with spin–orbit coupling rest on a further run, with no atom moved and the spins started along c. All the others leave it out."], "caution": "Some of these results are doubtful; see the notes after them.", "structure": {"cell": {"a": 9.275, "c": 6.46}, "sites": [["Y", "4d", "1/3", "2/3", 0], ["Y", "6g", 0.2724, 0, 0.25], ["Sb", "2b", 0, 0, 0], ["Sb", "6g", 0.609, 0, 0.25]], "relaxed_in": "r²SCAN+rVV10", "starting_structure": "a calculated one from the Alexandria database"}, "values": {"magnetic_order": "ferromagnetic", "kind_of_order_is_decided_in_this_method": false, "net_moment_μB_per_formula_unit": 1.67, "magnetisation_T": 0.081, "site_moments_μB": {"Y1": 0.28, "Y2": 0.11, "Sb2": -0.04}, "spin_polarisation_at_fermi_level_percent": -40, "with_spin_orbit": {"sizes_of_spin_moments_μB": {"Y": {"from": 0.12, "to": 0.32}}, "net_spin_moment_μB_per_formula_unit": 1.93}, "without_it_on_the_same_k_points": {"sizes_of_spin_moments_μB": {"Y": {"from": 0.12, "to": 0.32}}, "net_spin_moment_μB_per_formula_unit": 1.92}, "list_of_orders": [{"order": "spins opposed in 1/3 of the Y1–Y1 pairs at 5.35 Å", "energy_meV_per_magnetic_atom": -0.6}, {"order": "parallel spins", "energy_meV_per_magnetic_atom": 0}, {"order": "spins opposed in all of the Y1–Y1 pairs at 5.35 Å (0.2 μB on Y)", "energy_meV_per_magnetic_atom": 1.4}, {"order": "spins opposed in 2/3 of the Y1–Y1 pairs at 5.35 Å", "energy_meV_per_magnetic_atom": 2.8}]}, "ground_state": {"method": "r²SCAN+rVV10", "program": "dft", "energy_above_hull_meV_per_atom": 117}, "notes_on_the_results": {"notes": ["By their coarse meshes of k-points, the list's energies can be several meV off.", "The polarisation is averaged over about 0.1 eV, and is negative since it favours the minority spin.", "The magnetic order is undecided, since the lowest states are too close to rank with confidence. One of them has opposed spins and no net moment, and the values are for another. DFT often gives a metal weak moments that the real one lacks, so this one's may not be real.", "This is the lowest state found from 14 collinear starts. The list's distances and energies, per magnetic atom, are from rougher runs with fewer k-points, on the structure relaxed from parallel spins. With the two compared states relaxed and with the full k-points, the best other state lies 3.3 meV per magnetic atom higher. The list leaves out the state without moments, which lies at +9.2. The atoms that count as magnetic here are 2/5 of the Y."]}}